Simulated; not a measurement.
{"material": "amorphous SiO₂/largely crystalline HfO₂ with an oxide layer of 75% Sm and 25% Zr", "family": "dipole layers between amorphous silica and largely crystalline hafnia", "design": {"dopant": "Zr", "codopant": "Sm", "share": 75}, "added_cations_1e14_per_cm2": {"Sm": 5.44, "Zr": 1.81}, "method": "Learned potentials made this structure. NEP89 quenched the two films, and PET-MAD relaxed them, and then, with every mass set to 25 u, melted the middle of the stack at 5000 K, held it at 3200 K for 4.5 ps, cooled it to 1400 K in 9 ps and then to 100 K, and relaxed it. r²SCAN in our DFT code at 500 eV (PAW, Γ point, dipole correction) then relaxed it for up to 12 steps, towards 0.12 eV/Å. Atoms tagged 0 stayed where the potentials put them, and those tagged 2 moved as one body. The undoped stacks' and crystalline oxides' values were calculated beforehand in our DFT code, with the same PAW files. A threshold shift is the vacuum step of a blank, which is the same stack with a layer of HfO₂, less this stack's. The learned potential is poor for open 4f shells, so it melted Y in place of Sm, and only the DFT relaxation tells the two apart. There Sm is trivalent, with its 4f electrons held in the core, so their levels are left out of the gap.", "check_against_measurements": "This method missed its check: for six elements, differences between mean shifts were 0.32 V off, where 0.25 was allowed and predicting no change gives 0.44. That supports a large change's direction, and not its size. The other quantities are unchecked. No measured shift was compared for Sm. No measured shift was compared for Zr.", "limits": "There is no silicon channel, gate metal or fixed charge, and the layer was put at the interface by hand. The potentials have no explicit long-range electrostatics. PET-MAD's energies favour large dipoles more than r²SCAN's do, so it probably exaggerates differences between layers. The slab's free faces can set its gap. The melt's height is fixed by an assumed volume for each oxide, which the added thickness mostly repeats.", "note": "This is one small glass. Its step scatters from glass to glass by 0.6 to 1.2 V, depending on the layer, so only the mean of many is a prediction. A state's shares are as our DFT code divides it among the atoms, and another division would give other shares.", "caution": "Some of these results are doubtful; see the notes after them.", "zero_of_the_shifts": "The blank only adds HfO₂ to HfO₂, which should shift nothing, yet its vacuum step lies 0.26 ± 0.05 V from that of the stack with no layer, for an unknown cause. So the zero of these shifts is unsure by about that much, and those from the blank were mostly more negative than the measured ones.", "threshold_shift_of_all_cells_V": {"mean": -0.406, "standard_error": 0.067, "cells": 128, "mean_from_the_stack_with_no_layer": -0.142}, "r2SCAN": {"vacuum_step_hafnia_less_silica_eV": -1.045, "slab_gap_eV": 3.723, "highest_filled_state_shares": {"O": 0.95, "Si": 0.01, "Hf": 0.0, "Sm": 0.04, "Zr": 0.0}, "lowest_empty_state_shares": {"O": 0.39, "Si": 0.0, "Hf": 0.57, "Sm": 0.0, "Zr": 0.03}, "threshold_shift_V": -0.126, "largest_force_left_eV_per_angstrom": 0.061, "dopants": {"Sm": {"effective_coordination_number": 5.54, "oxygen_bond_angstrom": 2.32, "share_of_its_oxygens_on_Si": 0.44, "share_of_its_oxygens_on_Hf": 0.48}, "Zr": {"effective_coordination_number": 4.0, "oxygen_bond_angstrom": 2.009, "share_of_its_oxygens_on_Si": 0.25, "share_of_its_oxygens_on_Hf": 0.5}}, "Si_O_Si_bridges": 42, "oxygens_on_one_Si": 12, "O_O_bonds": 0}, "structure_from_the_learned_potentials": {"cell_angstrom": [10.5, 10.5, 29.0], "elements": "O O O O O Si Si O O O O O O O Si O O Si O O O Si Si Si Si O O Si O O O Si O Si O O O O O O O Si O O O Si O Si O O Si Si O O Si O Si O O Si Si O O O Si O Si O O Si O Si Hf Hf Hf Hf Hf O O O O Hf O O Hf O Hf Hf Hf O O O O Hf O Hf O O O O O O O O O O O O O O O Hf Hf O Hf O Hf O O O Hf O Hf O O O O Hf O Hf O Hf Hf Hf O O O O O O O O O Hf Sm Sm O O O Sm O Sm Zr O O O Zr O O O Sm O Sm O O", "tags": "111011110011111000011110100010110000011011011000010000010010110001100001212121212122212122111222111222212211211212212212111122111111212212212211111111111111111111111", "positions_angstrom": [[4.687, 9.078, 11.711], [2.729, 7.786, 10.451], [2.45, 4.638, 9.775], [6.349, 4.383, 5.588], [6.938, 8.946, 9.126], [3.909, 7.703, 11.613], [3.257, 6.735, 14.581], [4.952, 6.456, 11.33], [3.03, 7.819, 5.94], [0.044, 4.913, 8.318], [10.328, 0.363, 9.708], [8.391, 2.817, 12.057], [7.796, 10.057, 11.429], [7.103, 4.844, 11.107], [1.152, 0.88, 10.417], [4.617, 9.996, 6.108], [5.6, 1.878, 5.594], [1.66, 4.864, 8.374], [2.139, 3.711, 7.342], [3.122, 7.433, 13.083], [7.459, 7.432, 11.233], [7.797, 3.409, 10.694], [2.501, 8.926, 9.3], [7.954, 4.515, 5.852], [6.45, 6.277, 10.692], [3.749, 8.804, 8.289], [10.024, 2.492, 7.274], [2.183, 3.877, 5.721], [6.665, 2.626, 9.825], [4.959, 3.397, 7.667], [0.848, 1.192, 12.01], [1.961, 2.047, 12.964], [3.728, 3.622, 5.291], [8.817, 10.15, 5.988], [9.662, 0.844, 5.256], [1.021, 2.878, 5.126], [1.15, 9.013, 8.286], [0.057, 9.989, 14.339], [6.384, 6.399, 9.072], [2.187, 6.271, 7.779], [2.649, 5.253, 14.682], [2.786, 3.168, 10.355], [5.723, 0.973, 8.066], [9.397, 8.54, 9.784], [2.358, 10.311, 10.181], [6.803, 7.678, 8.139], [1.872, 5.429, 5.313], [10.202, 9.527, 8.77], [5.679, 7.827, 6.97], [1.572, 2.278, 9.756], [5.149, 3.364, 6.039], [10.038, 2.383, 5.646], [9.385, 9.998, 7.489], [8.171, 4.303, 7.467], [5.798, 0.552, 6.484], [4.166, 2.441, 9.917], [9.48, 3.697, 8.215], [8.848, 3.365, 5.106], [9.008, 7.968, 18.144], [4.233, 8.568, 6.775], [7.901, 8.81, 10.458], [9.092, 3.387, 9.723], [7.244, 10.468, 6.105], [8.555, 5.945, 5.335], [9.135, 7.288, 6.055], [2.689, 3.132, 11.971], [5.404, 2.367, 8.854], [8.223, 7.359, 7.414], [0.26, 7.228, 6.232], [1.817, 6.752, 6.268], [8.934, 8.699, 5.253], [9.422, 9.153, 15.193], [0.948, 1.333, 23.458], [5.113, 4.877, 19.714], [3.542, 3.083, 22.373], [10.231, 8.126, 19.7], [8.79, 6.583, 22.35], [4.813, 9.525, 14.595], [2.426, 4.832, 22.078], [3.736, 3.183, 20.214], [7.671, 4.834, 22.065], [5.364, 1.167, 19.756], [4.913, 3.087, 23.847], [7.355, 10.078, 23.883], [6.207, 1.332, 23.469], [6.622, 9.19, 17.058], [3.543, 6.585, 22.37], [7.995, 10.077, 18.2], [8.788, 10.083, 22.349], [2.099, 3.081, 23.894], [6.457, 9.835, 19.738], [3.755, 4.806, 17.955], [2.508, 7.695, 15.642], [6.207, 4.833, 23.467], [10.157, 3.083, 23.825], [0.952, 4.831, 23.46], [4.83, 6.742, 15.062], [3.759, 6.555, 20.204], [0.966, 6.438, 19.624], [4.952, 1.339, 21.888], [4.953, 8.333, 21.886], [7.356, 6.583, 23.881], [2.098, 6.584, 23.887], [9.486, 4.789, 15.228], [7.672, 8.332, 22.062], [10.199, 1.336, 21.868], [6.306, 3.046, 20.08], [9.011, 3.087, 20.26], [10.2, 8.337, 21.87], [1.439, 3.09, 16.838], [8.994, 4.712, 18.157], [6.209, 8.331, 23.465], [0.974, 4.444, 15.465], [7.355, 3.084, 23.883], [0.951, 8.334, 23.458], [0.73, 5.806, 16.951], [3.54, 10.086, 22.37], [4.911, 10.086, 23.842], [9.035, 6.549, 20.344], [2.097, 10.084, 23.891], [2.848, 10.098, 18.226], [6.205, 6.553, 19.498], [7.725, 3.08, 18.631], [9.352, 10.12, 19.974], [10.158, 6.584, 23.824], [4.912, 6.585, 23.846], [3.853, 10.123, 20.189], [5.178, 8.186, 19.771], [2.129, 0.063, 16.391], [2.661, 2.927, 18.507], [5.949, 3.855, 15.125], [10.19, 4.944, 19.783], [8.789, 3.084, 22.35], [10.408, 1.544, 19.788], [2.424, 1.336, 22.075], [10.2, 4.832, 21.872], [1.012, 3.379, 19.646], [2.427, 8.337, 22.077], [4.95, 4.838, 21.887], [4.044, 8.406, 18.096], [10.156, 10.089, 23.824], [7.671, 1.333, 22.072], [9.336, 1.636, 18.103], [9.154, 6.283, 16.718], [5.187, 0.328, 12.859], [2.427, 6.813, 18.063], [7.152, 6.467, 16.121], [9.141, 1.923, 14.837], [1.577, 1.082, 18.884], [0.166, 1.282, 16.161], [1.379, 8.801, 18.695], [2.434, 9.588, 14.562], [5.535, 5.178, 16.336], [9.817, 7.638, 15.415], [7.962, 9.215, 14.41], [1.208, 2.715, 14.204], [6.28, 8.419, 15.36], [6.84, 1.3, 18.239], [6.808, 1.428, 13.536], [3.062, 0.931, 13.376], [7.827, 3.393, 14.152], [6.32, 4.356, 17.975], [8.785, 0.684, 12.986], [4.046, 1.41, 18.214], [9.282, 10.039, 16.563]]}, "structure_after_r2SCAN": {"cell_angstrom": [10.5, 10.5, 29.0], "elements": "O O O O O Si Si O O O O O O O Si O O Si O O O Si Si Si Si O O Si O O O Si O Si O O O O O O O Si O O O Si O Si O O Si Si O O Si O Si O O Si Si O O O Si O Si O O Si O Si Hf Hf Hf Hf Hf O O O O Hf O O Hf O Hf Hf Hf O O O O Hf O Hf O O O O O O O O O O O O O O O Hf Hf O Hf O Hf O O O Hf O Hf O O O O Hf O Hf O Hf Hf Hf O O O O O O O O O Hf Sm Sm O O O Sm O Sm Zr O O O Zr O O O Sm O Sm O O", "tags": "111011110011111000011110100010110000011011011000010000010010110001100001212121212122212122111222111222212211211212212212111122111111212212212211111111111111111111111", "positions_angstrom": [[4.672, 8.88, 11.518], [2.666, 7.644, 10.377], [2.448, 4.621, 9.769], [6.349, 4.383, 5.588], [6.903, 8.947, 9.112], [3.898, 7.512, 11.492], [3.385, 6.519, 14.473], [4.939, 6.263, 11.223], [3.03, 7.819, 5.94], [0.044, 4.913, 8.318], [10.363, 0.343, 9.737], [8.412, 2.732, 12.011], [7.613, 10.021, 11.427], [7.165, 4.801, 11.05], [1.226, 0.831, 10.401], [4.617, 9.996, 6.108], [5.6, 1.878, 5.594], [1.66, 4.864, 8.374], [2.139, 3.711, 7.342], [3.178, 7.218, 12.977], [7.421, 7.39, 11.198], [7.835, 3.355, 10.671], [2.498, 8.859, 9.293], [7.954, 4.515, 5.852], [6.461, 6.201, 10.636], [3.749, 8.804, 8.289], [10.024, 2.492, 7.274], [2.183, 3.877, 5.721], [6.7, 2.579, 9.801], [4.959, 3.397, 7.667], [0.981, 1.122, 11.999], [2.143, 1.953, 12.924], [3.728, 3.622, 5.291], [8.817, 10.15, 5.988], [9.662, 0.844, 5.256], [1.021, 2.878, 5.126], [1.15, 9.013, 8.286], [0.198, 9.788, 14.256], [6.405, 6.368, 9.024], [2.187, 6.271, 7.779], [2.75, 5.052, 14.583], [2.809, 3.156, 10.34], [5.723, 0.973, 8.066], [9.356, 8.578, 9.804], [2.394, 10.229, 10.187], [6.803, 7.678, 8.139], [1.872, 5.429, 5.313], [10.202, 9.527, 8.77], [5.679, 7.827, 6.97], [1.64, 2.22, 9.721], [5.149, 3.364, 6.039], [10.038, 2.383, 5.646], [9.385, 9.998, 7.489], [8.171, 4.303, 7.467], [5.798, 0.552, 6.484], [4.206, 2.451, 9.923], [9.48, 3.697, 8.215], [8.848, 3.365, 5.106], [9.142, 7.749, 18.057], [4.233, 8.568, 6.775], [7.839, 8.789, 10.451], [9.133, 3.334, 9.712], [7.244, 10.468, 6.105], [8.555, 5.945, 5.335], [9.135, 7.288, 6.055], [2.708, 3.139, 11.949], [5.42, 2.369, 8.846], [8.223, 7.359, 7.414], [0.26, 7.228, 6.232], [1.817, 6.752, 6.268], [8.934, 8.699, 5.253], [9.567, 8.937, 15.1], [1.076, 1.121, 23.376], [5.257, 4.676, 19.647], [3.671, 2.871, 22.292], [10.348, 7.921, 19.618], [8.919, 6.371, 22.268], [5.033, 9.285, 14.371], [2.555, 4.62, 21.996], [3.875, 2.973, 20.146], [7.8, 4.622, 21.984], [5.487, 0.969, 19.677], [5.042, 2.875, 23.765], [7.484, 9.865, 23.802], [6.336, 1.119, 23.388], [6.779, 8.976, 16.911], [3.672, 6.373, 22.289], [8.102, 9.881, 18.088], [8.917, 9.871, 22.267], [2.228, 2.869, 23.813], [6.584, 9.625, 19.638], [3.915, 4.578, 17.887], [2.679, 7.492, 15.542], [6.336, 4.621, 23.385], [10.286, 2.871, 23.743], [1.081, 4.618, 23.378], [4.968, 6.495, 14.901], [3.896, 6.351, 20.121], [1.072, 6.237, 19.553], [5.081, 1.127, 21.806], [5.082, 8.121, 21.805], [7.485, 6.371, 23.799], [2.227, 6.371, 23.805], [9.625, 4.642, 15.139], [7.801, 8.12, 21.981], [10.328, 1.124, 21.787], [6.439, 2.84, 20.008], [9.131, 2.876, 20.178], [10.329, 8.125, 21.788], [1.616, 2.975, 16.8], [9.136, 4.484, 18.062], [6.338, 8.118, 23.383], [1.085, 4.272, 15.396], [7.484, 2.872, 23.801], [1.08, 8.122, 23.376], [0.826, 5.614, 16.875], [3.67, 9.874, 22.288], [5.04, 9.874, 23.76], [9.152, 6.33, 20.258], [2.226, 9.872, 23.809], [2.99, 9.897, 18.146], [6.339, 6.359, 19.445], [7.843, 2.872, 18.552], [9.472, 9.91, 19.889], [10.287, 6.372, 23.743], [5.04, 6.373, 23.765], [3.976, 9.923, 20.117], [5.307, 7.988, 19.699], [2.387, -0.18, 16.278], [2.787, 2.723, 18.45], [5.919, 3.604, 15.154], [10.312, 4.737, 19.7], [8.918, 2.872, 22.268], [10.519, 1.335, 19.701], [2.553, 1.123, 21.993], [10.329, 4.619, 21.79], [1.137, 3.156, 19.588], [2.556, 8.125, 21.995], [5.079, 4.626, 21.805], [4.218, 8.248, 18.005], [10.284, 9.877, 23.742], [7.8, 1.12, 21.99], [9.43, 1.425, 18.039], [9.261, 6.093, 16.642], [5.47, 0.174, 12.611], [2.574, 6.608, 17.955], [7.27, 6.228, 16.004], [9.347, 1.817, 14.79], [1.648, 0.889, 18.691], [0.389, 1.072, 16.149], [1.504, 8.629, 18.641], [2.631, 9.409, 14.339], [5.589, 4.981, 16.308], [9.971, 7.428, 15.342], [8.13, 8.972, 14.288], [1.403, 2.514, 14.211], [6.442, 8.185, 15.214], [6.941, 1.1, 18.15], [7.018, 1.255, 13.61], [3.297, 0.867, 13.2], [7.895, 3.295, 14.168], [6.473, 4.188, 17.917], [9.012, 0.562, 12.93], [4.166, 1.208, 18.156], [9.39, 9.822, 16.465]]}, "notes_on_the_results": {"known_limit": "Where our DFT code holds a lanthanide's 4f shell in the core, it uses pslibrary's PAW files with an added f projector. That projector was set by agreement with VASP, so a repeat in VASP isn't wholly independent. "}, "run_times": ["melt and quench of 2 cells with the learned potential PET-MAD, 64 runs (165 atoms): 2,221 to 6,675 s each on 4 vCPUs (AMD EPYC, Intel Xeon).", "r²SCAN relaxation in our DFT code, 128 runs (165 atoms): 161 to 1,222 s each on 16 vCPUs (AMD EPYC, Intel Xeon).", "HSE06 single point in our DFT code, 4 runs (165 atoms): 526 to 1,057 s each on 16 vCPUs (AMD EPYC, Intel Xeon)."]}